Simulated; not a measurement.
{"reaction": "[Fe(C₁₀H₁₃N₂O₈)(H₂O)] ⇌ [Fe(C₁₀H₁₂N₂O₈)(H₂O)]⁻ + H⁺", "what": "Loss of a proton from Fe(III) with 1 × ethylenediaminetetraacetate, at a net charge of 0", "ligand": {"name": "ethylenediaminetetraacetate", "as_a_neutral_molecule": "C₁₀H₁₆N₂O₈", "SMILES_without_its_movable_protons,_and_with_its_donors_numbered": "[O-:3]C(=[O:7])C[N:1](CC([O-:4])=[O:8])CC[N:2](CC([O-:5])=[O:9])CC([O-:6])=[O:10]"}, "about": "An equilibrium in water at 25 °C and infinite dilution, of the sort that decides what wet etches, cleans and polishes dissolve and keep in solution. A complex here has one central atom, and is given in its lowest form found, with whatever number of bound waters that has. Ions and ligands are crossed to fill series, so many of these species would really precipitate, polymerise or react further, or form too slowly to be seen, and none of that is considered.", "series": ["Loss of a proton from M(III) with 1 × ethylenediaminetetraacetate, at a net charge of 0", "Loss of a proton from Fe(III) with 1 × L, at a net charge of 0", "Loss of a proton from Fe(III) with n × ethylenediaminetetraacetate, at a net charge of +4 − 4n", "Loss of a proton from Fe(III) with 1 × ethylenediaminetetraacetate, at a net charge of q"], "method": {"solvent": "There are two models of the water, both inside a continuum. The fuller one gives each solute 12 explicit outer waters, beyond any that are bound to its centre. The other has no outer waters. The continuum has no hydrogen bonds, and hydrates small or highly charged ions too weakly, so without outer waters a reaction that neutralises charge is often too favourable by many powers of ten.", "structures": "The learned potential OrbMol-v2, with a cheap continuum and corrections from DFT, searched the number of bound waters, the donors, the protons' places, the shape and the conformation. The lowest forms were then relaxed in B3LYP-D4 by PySCF, in C-PCM water with SMD's radii, with def2-SVP on H to F, def2-TZVP on heavier atoms (less the main groups' f functions), and diffuse functions on N, chalcogens and halogens. They were ranked by their free energy in ωB97M-V, the main method, less 8 kJ/mol for each bound water, which is our estimate of its gain from outer waters. The lowest was given outer waters, as were any close second and any likely form with one or two more bound waters, which may last only among outer ones. The lowest of those was then taken, by that method and the potential's vibrations, or by DFT's own where those were in doubt. It's used in every method. The model with no outer waters uses the form from which that cluster was begun, which needn't be its own lowest. Except under its clusters, a species is described below as it is with no outer waters.", "outer_waters": "The learned potential searched about 250 arrangements of the outer waters on that form, and B3LYP-D4 relaxed the whole of the likeliest cluster in which the solute keeps its protons and ligands. Its vibrations are from one-sided differences of DFT's forces, less the potential's estimate of their anharmonic error. A solute X has the chemical potential of X(H₂O)₁₂, less that of (H₂O)₁₂ at a twelfth of the liquid's concentration. One minimum so stands for the liquid's many arrangements. Bound waters may come off as it relaxes, which leaves more than 12 outer ones, and those further ones are subtracted at water's own chemical potential. The solute's conformation isn't searched again among the waters, so it may keep an inner hydrogen bond that they would really open. A free ligand, or an ion with only water's ligands, usually has the mean of two or three independent searches. Any CCSD(T) value with outer waters is ωB97M-V's, plus what CCSD(T) changes in the reaction without them, in which each proton is for this counted as H₃O⁺ less H₂O. There is none if a species has another form among the waters.", "free_energies": "All methods share the terms for nuclear motion: a rigid rotor with B3LYP-D4's unscaled harmonic vibrations, from differences of its forces, with Grimme's free-rotor entropy for modes under about 100 cm⁻¹. Small imaginary wavenumbers, which waters' nearly free turns often give, count as real. The terms include the spin's multiplicity and the symmetry number, which for a complex and its clusters is that of its donors on the nearest ideal polyhedron, halved if it's chiral and its ligand isn't. A linear complex has the whole molecule's, if that is larger. Other forms, conformers and orbital degeneracy aren't counted. Solutes are at 1 mol/L, and water is the pure liquid.", "stand_ins": "So it searched again, with a closed-shell element standing in for the centre, for the forms of [Fe(C₁₀H₁₃N₂O₈)(H₂O)], and for the forms and outer waters of [Fe(C₁₀H₁₂N₂O₈)(H₂O)]⁻. DFT relaxed both results with the real element, and the second was taken if it was clearly lower or a new form.", "energies": "Final energies are single points by PySCF, in the def2-TZVPD basis with density fitting, in SMD's continuum of water at 25 °C, with SMD18's radii for Br and I and at least 2 Å for each metal. Elements past Kr have def2's scalar-relativistic core potentials, and there is no other relativity, no spin–orbit coupling and no counterpoise correction. The second continuum is C-PCM, with 1.2 times the van der Waals radii (1.32 Å for H, and at least 2.4 Å for metals) and no surface tensions. The values in a vacuum are on the same structures. There most ions with two or more negative charges don't bind their last electrons, which only the basis holds in. Open shells are unrestricted. Several fillings of the centre's open shell were tried where its levels lie close.", "water": "With outer waters, a water molecule's chemical potential is the step from (H₂O)₁₂ to (H₂O)₁₃, by the means of about 16 searches of each. Without them, it's that of one molecule in the continuum, at 55.34 mol/L.", "protons": "With outer waters, the proton's chemical potential is calculated, as the step from (H₂O)₁₂ to H⁺(H₂O)₁₂. Without them it isn't calculated: its hydration free energy is −1112.5 kJ/mol, which Tissandier and colleagues derived from measurements (as given by Kelly, Cramer and Truhlar, J. Phys. Chem. B 111, 408).", "properties": "Charges, spins and Wiberg's bond orders are of ωB97M-V's orbitals in SMD, in intrinsic atomic orbitals that are built on the free atoms' Hartree–Fock orbitals. The frontier levels are that calculation's too, where the lowest empty one is often a diffuse state, and the dipole is about the centre of mass.", "tests": "Of 464 species that were searched again with twice the starts, 13 came out over 14 kJ/mol lower with outer waters, which is 2.5 powers of ten in a constant, and 13 as much higher. The largest fall was 25 kJ/mol. Of 925 searches of outer waters on ions that had several, 1 ended over 25 kJ/mol above their middle one, or the lower of two. Such a stray is left out, but wouldn't be noticed in a complex with a ligand, which nearly always has only one. In 189 reactions with no outer waters, ωB97M-V/def2-QZVPPD was 2.9 kJ/mol from the main method on average (4.2% of their free energies' mean size). In 189 reactions with no outer waters, ωB97M-V by Psi4 was 0.9 kJ/mol from the main method on average (1.3% of their free energies' mean size).", "runs": "The runs below include those on rival forms, whose warnings needn't apply to the forms that are used."}, "results": [{"model": "with 12 outer waters", "equation": "[Fe(C₁₀H₁₃N₂O₈)(H₂O)] ⇌ [Fe(C₁₀H₁₂N₂O₈)(H₂O)]⁻ + H⁺", "known_error": "Against 183 pKa values of complexes and oxoacids that were measured, or follow from measured constants, ωB97M-V's values with 12 outer waters were 1.6 powers of ten off on average (26% of their mean size), with a mean error of −0.3. The other methods' average misses were: PBE0-D3(BJ) 2.2, r²SCAN-D4 2.6, CCSD(T) 2.1 (on 81). Between like-charged cases that differ only in the ion or the ligand, the 1548 changes were off by 55% of their measured mean size, and 90% of the 1221 of a power of ten or more had the right sign. Within one oxidation state, the 563 changes were off by 80% of their measured mean size, and 85% of the 362 of a power of ten or more had the right sign. The check of ωB97M-V, whose marks were 2 powers of ten, 50% and 85%, was missed. For the 50 with this case's charges, the mean error was −1.0, with a standard deviation of 2.2. For the 3 with this ion, the mean error was +0.8. For the 13 with this ligand, the mean error was −0.3, with a standard deviation of 1.9.", "scatter": "Independent searches of one solute's outer waters scatter by about 6 kJ/mol, which here is a standard deviation of about 1.4 in the value.", "pKa": {"ωB97M-V": -0.1, "PBE0-D3(BJ)": 0.0, "r²SCAN-D4": -0.1}, "agreement": "The 3 methods agree in sign, and span 0.1. They share the structures and the model of the water, whose errors aren't in that spread."}, {"model": "with no outer waters", "equation": "[Fe(C₁₀H₁₃N₂O₈)(H₂O)] ⇌ [Fe(C₁₀H₁₂N₂O₈)(H₂O)]⁻ + H⁺", "known_error": "Against 184 pKa values of complexes and oxoacids that were measured, or follow from measured constants, ωB97M-V's values with no outer waters were 3.7 powers of ten off on average (61% of their mean size), with a mean error of −1.6. The other methods' average misses were: PBE0-D3(BJ) 3.7, r²SCAN-D4 3.6, LC-ωPBE-D3(BJ) 3.8, CCSD(T) 4.3 (on 98). Between like-charged cases that differ only in the ion or the ligand, the 1583 changes were off by 91% of their measured mean size, and 87% of the 1256 of a power of ten or more had the right sign. Within one oxidation state, the 564 changes were off by 118% of their measured mean size, and 85% of the 363 of a power of ten or more had the right sign. The check of ωB97M-V, whose marks were 2 powers of ten, 50% and 85%, was missed. For the 51 with this case's charges, the mean error was −1.4, with a standard deviation of 3.9. For the 3 with this ion, the mean error was −2.3. For the 13 with this ligand, the mean error was +0.3, with a standard deviation of 4.3.", "pKa": {"ωB97M-V": -4.2, "PBE0-D3(BJ)": -0.6, "r²SCAN-D4": -2.9, "LC-ωPBE-D3(BJ)": -0.6}, "agreement": "The 4 methods agree in sign, and span 3.6, or 86% of ωB97M-V's value. They share the structures and the model of the water, whose errors aren't in that spread.", "in_another_continuum": {"ωB97M-V in C-PCM": -5.4}}], "free_energy's_parts_kJ_per_mol": {"ωB97M-V energy in a vacuum": 1237.8, "ωB97M-V SMD solvation": -99.2, "the protons' cited hydration": -1112.5, "B3LYP-D4 nuclear motion, with spin and symmetry": -50.2, "total with no outer waters": -24.1, "ωB97M-V change to the model with outer waters": 23.5, "total with 12 outer waters": -0.5}, "species": [{"species": "[Fe(C₁₀H₁₃N₂O₈)(H₂O)]", "spin": "sextet", "spins_tried": ["sextet"], "ωB97M-V_⟨S²⟩": 8.756, "coordination_number": 6, "shape": "distorted octahedral", "opposite_each_other": ["H₂O and amine N of C₁₀H₁₃N₂O₈", "amine N of C₁₀H₁₃N₂O₈ and carboxyl O of C₁₀H₁₃N₂O₈", "carboxyl O of C₁₀H₁₃N₂O₈ and carboxyl O of C₁₀H₁₃N₂O₈"], "bonds_to_the_centre": [{"donor": "carboxyl O of C₁₀H₁₃N₂O₈", "B3LYP-D4_lengths_Å": [1.956, 1.98, 1.986], "ωB97M-V_bond_orders": [0.35, 0.32, 0.34]}, {"donor": "amine N of C₁₀H₁₃N₂O₈", "B3LYP-D4_lengths_Å": [2.205, 2.322], "ωB97M-V_bond_orders": [0.25, 0.21]}, {"donor": "H₂O", "B3LYP-D4_lengths_Å": [2.089], "ωB97M-V_bond_orders": [0.21]}], "ωB97M-V_charges_e": {"Fe": 1.85, "C₁₀H₁₃N₂O₈": -1.93, "H₂O": 0.08}, "ωB97M-V_spin_on_the_centre": 4.27, "the_ligands'_movable_protons_are_on": {"carboxyl O": 1}, "most_positive_proton": {"on": "O", "ωB97M-V_charge_e": 0.441, "B3LYP-D4_bond_length_Å": 0.972}, "ωB97M-V_levels_eV": {"highest filled": -9.802, "lowest empty": -1.148}, "ωB97M-V_dipole_D": 16.43, "ωB97M-V_SMD_solvation_energy_kJ_per_mol": -223.1, "B3LYP-D4_zero_point_energy_kJ_per_mol": 724.6, "symmetry_number": 0.5, "searched": {"relaxations by the learned potential": 576, "constitutions ranked by DFT": 53, "forms that DFT began to relax": 18}, "other_forms": [{"form": "[Fe(C₁₀H₁₃N₂O₈)(H₂O)]", "spin": "sextet", "shape": "pentagonal bipyramidal", "donors": {"carboxyl O of C₁₀H₁₃N₂O₈": 4, "amine N of C₁₀H₁₃N₂O₈": 2, "H₂O": 1}, "the_ligands'_movable_protons_are_on": {"carboxyl O": 1}, "free_energy_above_it_with_no_outer_waters_kJ_per_mol": {"ωB97M-V": -9.7, "PBE0-D3(BJ)": -3.8, "r²SCAN-D4": -9.8, "LC-ωPBE-D3(BJ)": -4.8}}, {"form": "[Fe(C₁₀H₁₃N₂O₈)]", "spin": "sextet", "shape": "octahedral", "donors": {"carboxyl O of C₁₀H₁₃N₂O₈": 4, "amine N of C₁₀H₁₃N₂O₈": 2}, "the_ligands'_movable_protons_are_on": {"carboxyl O": 1}, "free_energy_above_it_with_no_outer_waters_kJ_per_mol": {"ωB97M-V": -3.4, "PBE0-D3(BJ)": -4.1, "r²SCAN-D4": -2.4, "LC-ωPBE-D3(BJ)": -9.4}}], "B3LYP-D4_harmonic_wavenumbers_cm⁻¹": "29 33 44 56 68 82 104 129 141 154 158 173 187 208 218 245 252 271 283 319 324 340 347 368 375 385 396 434 459 474 500 520 539 545 561 584 588 607 642 658 675 722 728 731 738 854 878 911 935 938 941 971 980 980 993 1012 1036 1082 1107 1123 1132 1179 1197 1241 1269 1283 1297 1310 1319 1325 1329 1332 1336 1357 1364 1370 1382 1405 1420 1428 1437 1445 1456 1472 1480 1574 1664 1666 1682 1745 3049 3058 3065 3069 3073 3079 3112 3127 3129 3132 3139 3141 3484 3686 3774", "B3LYP-D4_atoms_Å": "Fe 0.000 0.000 0.000; O 2.672 -0.643 -1.987; C 3.294 0.324 -1.578; O 4.295 0.872 -2.250; C 3.033 1.066 -0.289; N 2.187 0.362 0.691; C 2.752 -0.958 1.069; C 1.781 -2.113 0.869; O 0.578 -1.798 0.511; O 2.153 -3.269 1.069; C 2.032 1.247 1.884; C 0.862 0.820 2.748; N -0.404 0.885 1.979; C -0.842 2.277 1.719; C -0.405 2.804 0.355; O -0.023 1.915 -0.504; O -0.469 4.010 0.111; C -1.487 0.064 2.551; C -2.439 -0.394 1.447; O -1.927 -0.408 0.255; O -3.586 -0.755 1.707; H 4.007 1.326 0.159; H 2.545 2.012 -0.569; H 3.047 -0.960 2.129; H 3.663 -1.177 0.498; H 2.959 1.230 2.480; H 1.901 2.278 1.531; H 0.803 1.471 3.636; H 0.992 -0.212 3.098; H -0.488 2.953 2.511; H -1.941 2.321 1.719; H -2.038 0.599 3.340; H -1.055 -0.845 2.993; O -0.019 -0.502 -2.027; H -0.351 0.190 -2.624; H 0.924 -0.650 -2.270; H 4.414 0.417 -3.107", "its_clusters_with_outer_waters": [{"its_form_in_this_cluster": {"form": "[Fe(C₁₀H₁₃N₂O₈)(H₂O)]", "spin": "sextet", "shape": "pentagonal bipyramidal", "donors": {"carboxyl O of C₁₀H₁₃N₂O₈": 4, "amine N of C₁₀H₁₃N₂O₈": 2, "H₂O": 1}, "the_ligands'_movable_protons_are_on": {"carboxyl O": 1}}, "hydrogen_bonds_given_to_the_outer_waters": 3, "hydrogen_bonds_taken_from_them": 8, "ωB97M-V_charge_on_them_e": -0.09, "B3LYP-D4_bonds_to_the_centre_Å": {"carboxyl O of C₁₀H₁₃N₂O₈": [1.978, 1.987, 2.054, 2.178], "amine N of C₁₀H₁₃N₂O₈": [2.341, 2.427], "H₂O": [2.153]}, "ωB97M-V_chemical_potential_less_that_with_no_outer_waters_kJ_per_mol": -50.1}], "the_first_cluster's_B3LYP-D4_atoms_Å": "Fe 0.000 0.000 0.000; O 1.921 -0.082 -1.023; C 2.889 0.491 -0.504; O 3.866 0.981 -1.195; C 2.930 0.678 0.987; N 1.830 -0.077 1.593; C 2.141 -1.513 1.717; C 1.054 -2.445 1.203; O 0.140 -1.931 0.446; O 1.113 -3.647 1.483; C 1.379 0.516 2.868; C -0.036 0.082 3.175; N -0.951 0.484 2.084; C -1.175 1.946 2.053; C -0.299 2.668 1.043; O 0.253 1.957 0.134; O -0.178 3.905 1.094; C -2.218 -0.258 2.133; C -2.845 -0.304 0.752; O -2.035 -0.162 -0.229; O -4.064 -0.502 0.622; H 3.918 0.391 1.381; H 2.800 1.753 1.178; H 2.369 -1.780 2.760; H 3.037 -1.755 1.126; H 2.048 0.216 3.693; H 1.442 1.608 2.784; H -0.365 0.523 4.131; H -0.093 -1.009 3.283; H -1.036 2.391 3.050; H -2.212 2.157 1.753; H -2.920 0.168 2.868; H -2.015 -1.299 2.423; O -0.338 0.196 -2.117; H -1.229 -0.048 -2.479; H 0.322 -0.212 -2.730; H 3.599 0.992 -2.240; O 1.404 -1.055 -3.870; H 1.014 -1.213 -4.743; H 1.269 -1.898 -3.358; O 0.766 -3.173 -2.321; H -0.192 -3.255 -2.570; H 0.729 -2.767 -1.439; O -4.940 -0.454 -1.956; H -5.480 -1.247 -2.092; H -4.641 -0.503 -1.010; O -2.204 -3.462 -0.083; H -1.785 -4.331 0.112; H -1.479 -2.835 0.117; O -0.583 -5.624 0.584; H 0.065 -4.935 0.869; H -0.185 -6.035 -0.198; O 3.096 1.115 -3.556; H 2.358 1.772 -3.429; H 2.614 0.270 -3.727; O 4.029 3.929 -0.590; H 3.090 4.167 -0.756; H 4.077 2.978 -0.782; O -2.617 -0.620 -3.316; H -2.750 -0.306 -4.223; H -3.497 -0.531 -2.859; O 1.359 4.609 -1.092; H 0.792 4.439 -0.300; H 1.211 5.536 -1.332; O -1.919 -3.286 -2.825; H -2.129 -3.360 -1.862; H -2.172 -2.366 -3.063; O 0.923 2.669 -3.052; H 1.051 3.351 -2.354; H 0.381 1.969 -2.638; O -1.397 5.419 3.077; H -0.672 5.794 3.598; H -0.952 4.867 2.394"}, {"species": "[Fe(C₁₀H₁₂N₂O₈)(H₂O)]⁻", "spin": "sextet", "spins_tried": ["sextet"], "ωB97M-V_⟨S²⟩": 8.757, "coordination_number": 7, "shape": "pentagonal bipyramidal", "opposite_each_other": ["carboxyl O of C₁₀H₁₂N₂O₈ and carboxyl O of C₁₀H₁₂N₂O₈"], "bonds_to_the_centre": [{"donor": "carboxyl O of C₁₀H₁₂N₂O₈", "B3LYP-D4_lengths_Å": [1.985, 1.988, 2.105, 2.11], "ωB97M-V_bond_orders": [0.31, 0.31, 0.25, 0.24]}, {"donor": "amine N of C₁₀H₁₂N₂O₈", "B3LYP-D4_lengths_Å": [2.345, 2.347], "ωB97M-V_bond_orders": [0.22, 0.22]}, {"donor": "H₂O", "B3LYP-D4_lengths_Å": [2.218], "ωB97M-V_bond_orders": [0.16]}], "ωB97M-V_charges_e": {"Fe": 1.84, "C₁₀H₁₂N₂O₈": -2.92, "H₂O": 0.08}, "ωB97M-V_spin_on_the_centre": 4.27, "most_positive_proton": {"on": "O", "ωB97M-V_charge_e": 0.428, "B3LYP-D4_bond_length_Å": 0.97}, "ωB97M-V_levels_eV": {"highest filled": -9.477, "lowest empty": -0.716}, "ωB97M-V_dipole_D": 11.55, "ωB97M-V_SMD_solvation_energy_kJ_per_mol": -322.2, "B3LYP-D4_zero_point_energy_kJ_per_mol": 691.0, "symmetry_number": 1.0, "searched": {"relaxations by the learned potential": 2160, "constitutions ranked by DFT": 99, "forms that DFT began to relax": 16}, "other_forms": [{"form": "[Fe(C₁₀H₁₂N₂O₈)]⁻", "spin": "sextet", "shape": "octahedral", "donors": {"carboxyl O of C₁₀H₁₂N₂O₈": 4, "amine N of C₁₀H₁₂N₂O₈": 2}, "free_energy_above_it_with_no_outer_waters_kJ_per_mol": {"ωB97M-V": -5.4, "PBE0-D3(BJ)": -12.0, "r²SCAN-D4": -3.9, "LC-ωPBE-D3(BJ)": -16.8}}], "B3LYP-D4_harmonic_wavenumbers_cm⁻¹": "25 44 47 61 77 109 114 144 147 158 162 172 187 188 202 239 252 265 267 283 293 295 325 362 374 389 399 408 437 465 467 500 513 551 559 586 587 596 628 673 721 723 733 739 858 889 937 940 952 953 974 984 986 992 1018 1033 1089 1129 1137 1139 1194 1232 1261 1284 1289 1306 1321 1334 1338 1344 1347 1372 1379 1382 1400 1402 1417 1428 1430 1440 1450 1472 1480 1520 1636 1637 1647 1662 3043 3050 3056 3056 3064 3065 3117 3119 3120 3122 3123 3132 3749 3840", "B3LYP-D4_atoms_Å": "Fe 0.000 0.000 0.000; O 0.415 -0.510 2.005; C 1.328 0.086 2.680; O 1.751 -0.301 3.780; C 1.919 1.325 2.023; N 0.985 1.864 1.027; C -0.139 2.580 1.665; C -1.518 2.184 1.148; O -1.591 1.105 0.446; O -2.497 2.875 1.447; C 1.672 2.685 0.008; C 0.810 2.807 -1.228; N 0.491 1.468 -1.764; C 1.644 0.845 -2.446; C 2.416 -0.152 -1.588; O 1.816 -0.597 -0.537; O 3.540 -0.520 -1.944; C -0.701 1.485 -2.621; C -1.337 0.103 -2.673; O -1.035 -0.679 -1.702; O -2.114 -0.192 -3.594; H 2.843 1.010 1.516; H 2.189 2.074 2.784; H -0.151 2.364 2.744; H -0.020 3.670 1.564; H 2.629 2.204 -0.230; H 1.901 3.687 0.408; H -0.134 3.314 -0.991; H 1.326 3.416 -1.989; H 2.338 1.611 -2.826; H 1.293 0.273 -3.318; H -0.475 1.843 -3.638; H -1.448 2.164 -2.184; O -0.746 -2.052 0.388; H -0.944 -2.198 1.327; H -1.550 -2.263 -0.113", "forms_compared_with_outer_waters": {"about": "Each is from its own search, and as DFT left it. Their free energies are by ωB97M-V and the learned potential's vibrations, and are unsure by about 10 kJ/mol. ", "forms": [{"form": "[Fe(C₁₀H₁₂N₂O₈)(H₂O)]⁻", "spin": "sextet", "shape": "pentagonal bipyramidal", "donors": {"carboxyl O of C₁₀H₁₂N₂O₈": 4, "amine N of C₁₀H₁₂N₂O₈": 2, "H₂O": 1}, "free_energy_kJ_per_mol": 0}, {"form": "[Fe(C₁₀H₁₂N₂O₈)]⁻", "spin": "sextet", "shape": "octahedral", "donors": {"carboxyl O of C₁₀H₁₂N₂O₈": 4, "amine N of C₁₀H₁₂N₂O₈": 2}, "free_energy_kJ_per_mol": 47}]}, "its_clusters_with_outer_waters": [{"hydrogen_bonds_given_to_the_outer_waters": 2, "hydrogen_bonds_taken_from_them": 7, "ωB97M-V_charge_on_them_e": -0.31, "B3LYP-D4_bonds_to_the_centre_Å": {"carboxyl O of C₁₀H₁₂N₂O₈": [1.982, 1.992, 2.115, 2.123], "amine N of C₁₀H₁₂N₂O₈": [2.361, 2.377], "H₂O": [2.097]}, "ωB97M-V_chemical_potential_less_that_with_no_outer_waters_kJ_per_mol": -33.6}], "the_first_cluster's_B3LYP-D4_atoms_Å": "Fe 0.000 0.000 0.000; O 0.270 -0.236 2.092; C 1.154 0.425 2.741; O 1.553 0.127 3.880; C 1.733 1.622 2.011; N 0.855 2.009 0.899; C -0.348 2.725 1.374; C -1.666 2.235 0.781; O -1.644 1.094 0.172; O -2.689 2.906 0.933; C 1.592 2.761 -0.137; C 0.845 2.719 -1.449; N 0.631 1.319 -1.874; C 1.870 0.680 -2.362; C 2.569 -0.209 -1.343; O 1.886 -0.561 -0.308; O 3.726 -0.589 -1.561; C -0.460 1.210 -2.849; C -1.088 -0.168 -2.779; O -0.819 -0.859 -1.750; O -1.860 -0.553 -3.688; H 2.710 1.316 1.610; H 1.904 2.454 2.713; H -0.450 2.598 2.462; H -0.260 3.807 1.190; H 2.587 2.312 -0.243; H 1.740 3.808 0.177; H -0.137 3.198 -1.349; H 1.405 3.276 -2.219; H 2.585 1.431 -2.732; H 1.637 0.021 -3.212; H -0.128 1.432 -3.876; H -1.250 1.931 -2.594; O -0.770 -1.878 0.527; H -0.429 -2.392 1.296; H -1.035 -2.530 -0.163; O -2.291 0.942 -5.959; H -2.118 0.409 -5.147; H -2.129 0.330 -6.692; O 1.119 -4.294 -1.413; H 0.157 -4.141 -1.313; H 1.528 -3.882 -0.621; O 2.369 -3.053 0.811; H 3.336 -3.110 0.646; H 2.157 -2.143 0.507; O 4.972 -2.546 -0.035; H 5.361 -3.162 -0.674; H 4.551 -1.842 -0.585; O -3.897 -0.642 -0.142; H -3.753 -1.191 -0.944; H -3.134 -0.030 -0.097; O -2.210 -4.595 1.565; H -2.447 -5.445 1.965; H -1.324 -4.359 1.928; O -3.495 -2.318 -2.376; H -2.941 -1.749 -2.968; H -4.255 -2.602 -2.905; O 0.209 -3.589 2.441; H 0.258 -3.102 3.301; H 1.094 -3.518 2.019; O 0.115 -2.102 4.763; H 0.704 -1.350 4.517; H -0.773 -1.754 4.525; O -3.783 -2.302 2.072; H -3.811 -1.764 1.244; H -3.274 -3.113 1.854; O -2.063 -0.759 3.583; H -1.328 -0.545 2.971; H -2.678 -1.322 3.052; O -1.666 -3.925 -1.070; H -2.034 -4.298 -0.239; H -2.398 -3.460 -1.537"}], "run_times": ["a search by a learned potential (OrbMol-v2, with a cheap continuum), with single points and forces by B3LYP-D4 in C-PCM water in PySCF, 3 runs (45 to 46 atoms): 3,484 to 5,026 s each on 16 vCPUs (AMD EPYC).", "relaxation of the likeliest forms by B3LYP-D4 in C-PCM water, in PySCF, 3 runs (39 to 40 atoms): 595 to 1,867 s each on 32 vCPUs (AMD EPYC).", "a search by a learned potential (OrbMol-v2, with a cheap continuum and a closed-shell stand-in for the centre), with single points and forces by B3LYP-D4 in C-PCM water in PySCF, 3 runs (45 to 46 atoms): 3,079 to 4,423 s each on 16 vCPUs (AMD EPYC, Intel Xeon).", "relaxation of the likeliest forms by B3LYP-D4 in C-PCM water, in PySCF, 4 runs (36 to 37 atoms): 369 to 2,722 s each on 16 vCPUs (AMD EPYC, Intel Xeon).", "a search by a learned potential (OrbMol-v2, with a cheap continuum), with single points by B3LYP-D4 in C-PCM water in PySCF (3 atoms): 18 s on 8 vCPUs (AMD EPYC).", "relaxation of the likeliest forms by B3LYP-D4 in C-PCM water, in PySCF (3 atoms): 17 s on 4 vCPUs (AMD EPYC).", "vibrations by B3LYP-D4 in C-PCM water, in PySCF (3 atoms): 5 s on 4 vCPUs (AMD EPYC).", "def2-TZVPD single points in PySCF, in four functionals in SMD water, and in ωB97M-V also in C-PCM and a vacuum (3 atoms): 11 s on 4 vCPUs (AMD EPYC).", "def2-TZVPD single points in PySCF, in four functionals in SMD water, and in ωB97M-V also in C-PCM and a vacuum, 12 runs (33 to 39 atoms): 1,479 to 2,348 s each on 16 vCPUs (AMD EPYC, Intel Xeon).", "vibrations by B3LYP-D4 in C-PCM water, in PySCF, 10 runs (33 to 37 atoms): 1,127 to 2,030 s each on 32 vCPUs (AMD EPYC, Intel Xeon).", "a search of outer waters by a learned potential (OrbMol-v2, with a cheap continuum), 4 runs (69 to 73 atoms): 1,688 to 1,791 s each on 32 vCPUs (AMD EPYC, Intel Xeon).", "relaxation with outer waters by B3LYP-D4 in C-PCM water, in PySCF, 6 runs (69 to 73 atoms): 2,194 to 2,911 s each on 32 vCPUs (AMD EPYC, Intel Xeon).", "def2-TZVPD single points in PySCF, in three functionals in SMD water, 4 runs (69 to 73 atoms): 1,677 to 2,435 s each on 60 vCPUs (AMD EPYC, Intel Xeon).", "vibrations with outer waters by B3LYP-D4 in C-PCM water, in PySCF, 19 runs (72 to 73 atoms): 2,669 to 7,149 s each on 32 vCPUs (AMD EPYC, Intel Xeon).", "a search by a learned potential (OrbMol-v2, with a cheap continuum), with single points by B3LYP-D4 in C-PCM water in PySCF (45 atoms): 1,855 s on 16 vCPUs (AMD EPYC).", "a search by a learned potential (OrbMol-v2, with a cheap continuum and a closed-shell stand-in for the centre), with single points by B3LYP-D4 in C-PCM water in PySCF (45 atoms): 1,661 s on 16 vCPUs (AMD EPYC).", "a search of outer waters by a learned potential (OrbMol-v2, with a cheap continuum), with a closed-shell stand-in for the centre, 2 runs (69 to 72 atoms): 1,934 to 1,992 s each on 32 vCPUs (AMD EPYC, Intel Xeon)."]}